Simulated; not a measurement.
{"formula": "InAlS3", "space_group": "Cmc2_1", "property": "piezoelectric response", "method": {"name": "r²SCAN+rVV10, from the Berry phases and stresses of strained cells, the Born charges and the vibrations at Γ, at 0 K, with the response to a field in r²SCAN", "program": "dft", "known_error": "In our tests of r²SCAN on three crystals like wurtzite, d₃₃ was 2 to 20% from the measured one, and a soft crystal's coefficients, or those whose electrons' and atoms' parts largely cancel, can be much further off."}, "notes": ["The coefficients are the independent ones of one domain, in Voigt's notation, with x along a and y in the plane of a and b. e is for a held strain, and d for a free crystal. Both change sign in the inverted crystal.", "The remaining notes are on the crystal's structure and ground state.", "The gap in r²SCAN+rVV10 is typically 20 to 30% too narrow, by our tests."], "caution": "The crystal's structure or ground state is in some doubt; see the notes after the results.", "values": {"largest_longitudinal_e_C_per_m2": 0.72, "largest_longitudinal_d_pC_per_N": 10.4, "largest_shear_d_pC_per_N": 21.7, "size_of_hydrostatic_d_pC_per_N": 4.3, "largest_longitudinal_g_mV_m_per_N": 87.7, "largest_thickness_coupling_k2_percent": 3.8, "largest_shear_thickness_coupling_k2_percent": 11.6, "largest_clamped_film_e31f_C_per_m2": 0.94, "largest_harvesting_figure_GPa": 7.4, "e_C_per_m2": {"e15": -0.67, "e24": -0.13, "e31": -0.62, "e32": -0.15, "e33": 0.22}, "d_pC_per_N": {"d15": -21.7, "d24": -20.1, "d31": -6.8, "d32": -0.7, "d33": 3.2}, "elastic_constants_GPa": {"C11": 112, "C12": 22.7, "C13": 48.0, "C22": 45.6, "C23": 11.8, "C33": 172, "C44": 6.3, "C55": 31.1, "C66": 17.3}}, "structure": {"cell": {"a": 3.756, "b": 18.111, "c": 6.151}, "sites": [["In", "4a", 0, 0.1163, 0], ["Al", "4a", 0, 0.3294, 0.0484], ["S", "4a", 0, 0.1085, 0.3883], ["S", "4a", 0, 0.2328, 0.7684], ["S", "4a", 0, 0.4346, 0.2968]], "relaxed_in": "r²SCAN+rVV10", "starting_structure": "a calculated one from the Alexandria database"}, "ground_state": {"method": "r²SCAN+rVV10", "program": "dft", "energy_above_hull_meV_per_atom": 77, "magnetic_order": "none"}, "notes_on_the_results": {"notes": ["The longitudinal e is largest in size along (x, y, z) = (0.84, 0.00, 0.55), at −0.72 C/m². Of that, +0.15 comes from the electrons with the atoms held, and −0.87 from the atoms' shifts.", "A plate's most nearly longitudinal thickness vibration has a coupling k² of up to 3.8%, with the plate's normal along (x, y, z) = (0.86, 0.00, 0.50). Along it, the static permittivity with the cell held is 12.8, and the stiffness against stretching is 115 GPa. A shear thickness vibration's k² is up to 11.6%, with the normal along a. Its motion is along (x, y, z) = (0.00, 0.00, 1.00), with an e of 0.67 C/m² in size and a stiffness at zero field of 31.1 GPa. The static permittivity along that normal is 12.6.", "In a film that its substrate holds in the plane, the transverse coefficient e₃₁,f, which is the charge on its faces for a stretch in the plane, is up to 0.94 C/m² in size, with the film's normal along (x, y, z) = (0.91, 0.00, 0.42). With that normal, e₃₁,f is +0.94 C/m² for a stretch along (x, y, z) = (−0.42, 0.00, 0.91), against +0.03 for one across that. Of the +0.94, −0.28 comes from the electrons with the atoms held, and +1.22 from the atoms' shifts. The harvesting figure e₃₁,f²/ε is up to 7.4 GPa, with the normal along (x, y, z) = (0.90, 0.00, 0.43), where the film's relative permittivity is 13.3.", "In size, the largest longitudinal d is 10.4 pC/N, along (x, y, z) = (0.84, 0.00, 0.55). The largest voltage coefficient g of a plate with electrodes on its faces, which is d over the free crystal's permittivity, both along its normal, is 87.7 mV m/N, along (x, y, z) = (0.00, 0.88, 0.48). The largest shear coefficient of any cut is 21.7 pC/N in size, with the field along a, and the shear in a plane that contains the field. The hydrostatic coefficient, which is the polarisation that an equal pressure on all sides gives, is 4.3 pC/N in size. For a field along the polar axis, in whichever sense gives the larger result, the least of the three principal strain coefficients is −3.2 pC/N.", "The remaining notes are on the crystal's structure and ground state.", "Another structure of this formula, one from the Materials Project in space group P6_1, lies 73 meV per atom below the crystal."]}, "run_times": {"this_property": ["r²SCAN+rVV10 finite-difference Γ-point phonons with their ground state (10 atoms, 80 k-points): 52 s on 16 vCPUs (Intel Xeon).", "r²SCAN DFPT permittivity and Born charges with their ground state (10 atoms, 80 k-points, further k-points of its own for the field's response): 17 s on 16 vCPUs (AMD EPYC).", "r²SCAN+rVV10 single point with Berry-phase polarisation (10 atoms, 196 k-points): 46 s on 4 vCPUs (Intel Xeon).", "r²SCAN+rVV10 single point with Berry-phase polarisation, 6 runs (10 atoms, 196 k-points): 6 to 23 s each on 16 vCPUs, summing to 72 s.", "Together these used 41 vCPU-minutes."]}}